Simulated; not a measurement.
{"formula": "CeNiAsO", "space_group": "P4/nmm", "property": "altermagnetism and spin splitting", "method": {"name": "r²SCAN", "program": "dft", "known_error": "Its classing of a given order agreed with a second analysis for all 137 antiferromagnets in our tests, so it is as sure as the calculated order and structure."}, "notes": ["These values belong to the calculated collinear order, which may well not be the real one, and another order would have others.", "In the calculated order, spins are opposed in half of the Ce–Ce pairs at 3.73 Å and in half at 4.00 Å. The real crystal's pattern can be another.", "The remaining notes are on the crystal's structure and ground state.", "r²SCAN leaves the 4f electron of trivalent Ce at the Fermi level, which can make an insulator a metal. A partly filled 4f shell has several states in r²SCAN, and a calculation can end in one that is up to 0.1 eV per atom above the lowest.", "r²SCAN can give a metal moments that are too large, or that the real one lacks, and can choose the wrong order."], "caution": "The crystal's structure or ground state is in some doubt; see the notes after the results.", "structure": {"origin_choice": 2, "cell": {"a": 4.005, "c": 8.124}, "sites": [["Ce", "2c", 0.25, 0.25, 0.3502], ["Ni", "2a", 0.75, 0.25, 0], ["As", "2c", 0.25, 0.25, 0.8533], ["O", "2b", 0.75, 0.25, 0.5]], "relaxed_in": "r²SCAN", "starting_structure": "a calculated one from the Materials Project"}, "values": {"is_altermagnet": false, "largest_spin_moment_within_a_sphere_μB": 0.69}, "ground_state": {"method": "r²SCAN", "program": "dft", "energy_above_hull_meV_per_atom": 0, "magnetic_order": "antiferromagnetic"}, "notes_on_the_results": {"notes": ["It isn't an altermagnet, since a translation takes one spin's atoms to the other's, which makes the two spins' bands the same at every k-point. None of the orders that were searched is one.", "The remaining notes are on the crystal's structure and ground state.", "In its magnetic order, a distortion strains the crystal by up to 0.3%, which is averaged out in the structure that is given."]}}